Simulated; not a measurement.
{"formula": "Ti4SnSbN2", "space_group": "P-6m2", "property": "Mössbauer parameters", "of": {"nucleus": "121Sb"}, "method": {"name": "r²SCAN", "program": "dft", "known_error": "In our tests its isomer shifts missed 16 measured ones by 0.5 mm/s on average, and its quadrupole couplings missed 83 measured ones of various elements, three of them Sb's, by 10% in the median."}, "notes": ["The parameters are for atoms at rest. Velocities are for the γ ray of 37.13 keV. The coupling is eQVzz, for the ground level's tabulated quadrupole moment Q of −543 mb (Stone, IAEA, INDC(NDS)-0833, 2021).", "The isomer shift is against InSb, from the density at the nucleus by a straight line that is fitted to the measured shifts of 16 sites. In our tests that line put InSb itself at +0.47 mm/s, and not at zero. How well it ranks similar crystals hasn't been tested.", "Spin–orbit coupling is left out, which can move the gradients at and beside Sn and Sb. In our tests it moved some heavy elements' by next to nothing, and Bi's in Bi₂Se₃ by over half."], "structure": {"cell": {"a": 3.21, "c": 13.025}, "sites": [["Ti", "2g", 0, 0, 0.3329], ["Ti", "2h", "1/3", "2/3", 0.1769], ["Sn", "1a", 0, 0, 0], ["Sb", "1d", "1/3", "2/3", 0.5], ["N", "2i", "2/3", "1/3", 0.2544]], "relaxed_in": "r²SCAN", "starting_structure": "a calculated one from the Open Quantum Materials Database"}, "values": {"sites": {"Sb": {"isomer_shift_mm_per_s": 0.24, "quadrupole_coupling_mm_per_s": 9.24, "Vzz_1e21_V_per_m2": -21.1, "asymmetry": 0, "Vzz_axis": "along c"}}}, "ground_state": {"method": "r²SCAN", "program": "dft", "energy_above_hull_meV_per_atom": 67, "magnetic_order": "none"}, "notes_on_the_results": {"notes": ["By Löwdin's projections, Sb's valence shell holds 1.62 s and 3.64 p electrons, of which the p orbital along the axis of Vzz holds 1.39 electrons, and the two across it 1.13 each on average. These counts move charge from anions to cations, so they compare only between sites with like neighbours, and to about 0.03 electron. In our tests such counts followed large changes of a gradient, but not always those of about 10%. In a few test crystals an s electron was worth about −19 mm/s of shift, and a p electron +1."]}, "run_times": {"this_property": ["r²SCAN single point with electric field gradients (8 atoms, 4,375 k-points): 18 s on 16 vCPUs (AMD EPYC).", "r²SCAN single point with electric field gradients (8 atoms, 2,000 k-points): 31 s on 4 vCPUs (AMD EPYC).", "r²SCAN single point (8 atoms, 900 k-points): 28 s on 4 vCPUs (AMD EPYC).", "Together these used 8.7 vCPU-minutes."]}}